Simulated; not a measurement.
{"formula": "ScMgAu2", "space_group": "Fm-3m", "property": "optical response and colour of a metal", "method": {"name": "r²SCAN", "program": "dft", "known_error": "In our tests on 21 metals, its reflectance near 633 nm missed the measured one by 4 percentage points in the median, but by 19 to 28 in copper, TiN and AuAl₂, and in an earlier test by 38 in VN."}, "notes": ["The spectrum is that of independent particles, without local fields or spin–orbit coupling. The free electrons' damping isn't calculated, but taken as 0.1 eV. The transitions between bands are smeared by 0.1 eV, and their lifetimes, which would smooth peaks and dips, are left out.", "A reflectance is a flat surface's at normal incidence, and the colour is that of its mirror reflection in daylight. They and ε are means over polarisations. The film is free-standing and has that mean ε, and the sunlight is AM1.5G. The sphere is far smaller than the wavelength, and a value for a range is a mean over photon energy.", "r²SCAN puts the filled d bands of Au too high, so any transitions from them begin too low, in a true metal by some tenths of an eV.", "The lowest plasmon is taken as the first energy at which ε₁ rises through zero with an ε₂ under 2, or under 5 if that zero is sharp. The strongest peak of energy loss can lie far higher. Over 8 eV ε₁ often grazes zero, so the plasmon can be many eV wide, and another zero could have counted. Its energy hasn't been tested against measurement."], "values": {"unscreened_plasma_energy_of_free_electrons_eV": 6.71, "lowest_plasmon_eV": 10.96, "interband_onset_eV": null, "reflectance_percent": {"450 nm": 40, "550 nm": 50, "633 nm": 66, "650 nm": 71}, "permittivity_at_633_nm": {"ε1": -6.7, "ε2": 5.5}, "interband_ε2": {"0.5 eV": 105, "0.75 eV": 39, "1 eV": 14, "1.25 eV": 7.5, "1.5 eV": 5.1, "2 eV": 5.2, "3 eV": 8.3, "5 eV": 8.0}, "plasmonic_quality_−ε1/ε2_at_633_nm": 1.2, "colour_CIELAB": {"L*": 77, "a*": 6, "b*": 12, "C*": 13}, "sunlight_absorbed_by_an_opaque_piece_percent": 28, "daylight_through_a_10_nm_film_percent": 49, "absorption_of_a_small_sphere_in_water_um2_per_um3": {"400 to 700 nm": 31, "700 to 1350 nm": 2.7}, "mean_interband_ε2_from_800_to_2500_nm": 27}, "structure": {"cell": {"a": 6.649}, "sites": [["Sc", "4a", 0, 0, 0], ["Mg", "4b", 0.5, 0.5, 0.5], ["Au", "8c", 0.25, 0.25, 0.25]], "relaxed_in": "r²SCAN", "starting_structure": "a calculated one from the Materials Project"}, "ground_state": {"method": "r²SCAN", "program": "dft", "energy_above_hull_meV_per_atom": 0, "magnetic_order": "none"}, "notes_on_the_results": {"notes": ["The mean ε₁ first rises through zero at 3.89 eV, but with an ε₂ of 6.2 that is too damped to count as a plasmon. The lowest zero that is sharp, or has little loss, is the plasmon at 10.96 eV.", "Up to 8 eV, the mean ε₂ of the transitions between bands has local peaks of 8.5 at 2.9 eV, 8.2 at 5.1 eV and 7.5 at 6.5 eV. It is already over 1 at 0.3 eV, the lowest energy that is looked at, so no onset is given. A clear window, in which it stays under 1 just above the plasmon, is looked for only where the plasmon lies under 5 eV.", "The absorption of a small sphere of it in water has no strong, clear peak between 0.5 and 5 eV. The sphere's plasmon needs ε₁ near −3.5 and a small ε₂."]}, "run_times": {"this_property": ["r²SCAN single point with independent-particle optics (4 atoms, 9×9×9 k-mesh, 28 empty bands): 1.7 min on 4 vCPUs (AMD EPYC)."]}}